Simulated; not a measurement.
{"formula": "AgAu4In", "space_group": "Cmmm", "property": "electric field gradients and quadrupole couplings", "method": {"name": "r²SCAN", "program": "dft", "known_error": "These runs use's own PAW data, which differ from the ground state's."}, "notes": ["The gradients are for atoms at rest. Vzz is the tensor's principal value of largest size. A coupling is the size of eQVzz/h, for the isotope's tabulated quadrupole moment Q (Stone, IAEA, INDC(NDS)-0833, 2021). A site's number counts its element's sites in the structure's order.", "Spin–orbit coupling is left out, which can move the gradients at and beside Au and In. In our tests it moved some heavy elements' by next to nothing, and Bi's in Bi₂Se₃ by over half."], "caution": "Some of these results are doubtful; see the notes after them.", "structure": {"cell": {"a": 4.972, "b": 8.906, "c": 4.941}, "sites": [["Ag", "2a", 0, 0, 0], ["Au", "4i", 0, 0.334, 0], ["Au", "4j", 0, 0.1654, 0.5], ["In", "2c", 0.5, 0, 0.5]], "relaxed_in": "r²SCAN", "starting_structure": "a calculated one from the Alexandria database"}, "values": {"sites": {"Ag": {"Vzz_1e21_V_per_m2": -2.47, "asymmetry": 0.23}, "Au1": {"Vzz_1e21_V_per_m2": -7.81, "asymmetry": 0.49, "Vzz_axis": "along b (along its bonds to Ag and Au)", "isotope": "197Au", "quadrupole_coupling_size_MHz": 103, "highest_NQR_line_MHz": 53.7}, "Au2": {"Vzz_1e21_V_per_m2": -5.44, "asymmetry": 0.88, "Vzz_axis": "along b (along its bonds to Au and In)", "isotope": "197Au", "quadrupole_coupling_size_MHz": 72.0, "highest_NQR_line_MHz": 40.4}, "In": {"Vzz_1e21_V_per_m2": -1.42, "asymmetry": 0.41, "isotope": "115In", "quadrupole_coupling_size_MHz": 26.6, "highest_NQR_line_MHz": 4.37}}}, "ground_state": {"method": "r²SCAN", "program": "dft", "energy_above_hull_meV_per_atom": 29, "magnetic_order": "none"}, "notes_on_the_results": {"notes": ["By Löwdin's projections in the DFT code, Au1's d orbitals hold 9.76 electrons, and dxy + dx²−y² − (dxz + dyz)/2 − dz² is 0.00, with z along the axis of Vzz; Au2's d orbitals hold 9.74 electrons, and dxy + dx²−y² − (dxz + dyz)/2 − dz² is +0.01, with z along the axis of Vzz. These counts move charge from anions to cations, so they compare only between sites with like neighbours, and to about 0.03 electron. A positive imbalance makes Vzz more positive, but uneven p orbitals, which aren't counted, often outweigh it.", "The gradient at Au1 and Au2 is less sure than the known error says. Those of linear gold(I) were 11 to 38% too small, and those of square-planar gold(III) up to 1.9 mm/s off, most of all where the measured one is near zero.", "At Ag and In, a coarser mesh of k-points may change the gradient by up to a quarter, or by 0.04 × 10²¹ V/m² where it is small.", "Where the asymmetry is near 1, Vzz's sign and axis say little.", "The remaining notes are on the crystal's structure and ground state.", "Another structure of this formula, one from Alexandria in space group C2/m, lies 14 meV per atom below the crystal."]}, "run_times": {"this_property": ["r²SCAN single point with electric field gradients (6 atoms, 3,744 k-points): 2.6 min on 4 vCPUs (Intel Xeon).", "r²SCAN single point with electric field gradients on a coarser k-mesh as a check (6 atoms, 1,800 k-points): 31 s on 4 vCPUs (Intel Xeon).", "r²SCAN single point (6 atoms, 800 k-points): 29 s on 4 vCPUs (AMD EPYC).", "Together these used 15 vCPU-minutes."]}}